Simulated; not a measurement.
{"formula": "BaPd2Zn", "space_group": "Pmmn", "property": "orbital make-up of the electronic states", "method": {"name": "r²SCAN, with Löwdin's projections of the states", "program": "our DFT code", "known_error": "In our tests on 61 crystals, our DFT code and VASP agreed within 0.05 eV on a centre and 1 point on a share nine times in ten, but another choice of orbitals often changes a share by 10 to 60% of itself, and typically moves a centre by 0.1 eV, or by 0.3 for an early metal's d and 0.7 for a metal's p."}, "notes": ["Our DFT code projects the states on free atoms' orbitals, made orthogonal by Löwdin's method, and our own script averages over energy, so counts and shares are approximate.", "A shell's centre is the mean energy of the middle 80% of its filled states, over all its element's atoms, and its marks are the means around their 10% and 90% points. Its count includes its share of the bonds, so a formally empty shell has one too.", "In our tests against measurement (in arXiv:1505.05245 and arXiv:2007.11150), r²SCAN put the d states of Zn and Cd 1.6 to 3.2 eV too high.", "Energies are from the Fermi level, and states are counted down to −12 eV, or −17 for Ba 5p and Zn 3d. A shell may have gaps between its marks, so its centre is a mean and needn't be a level. Weight in a distant band can pull a mark far out, and the centre too.", "Densities of states are of both spins, and are converged to about 5%, except beside narrow peaks and in dips. Those at the Fermi level are averaged over about 0.1 eV, so beside a steep edge they take in its tail.", "The empty d shell of Ba is projected on for the shares, and not for the counts.", "The d shell of Ba is wide enough to take in part of the neighbours' states, so its weight at the Fermi level can be too high.", "These states are calculated without spin–orbit coupling, which would split Ba 5p."], "caution": "Some of these results are doubtful; see the notes after them.", "values": {"filled_shells": {"Ba 5p": {"electrons_per_atom": 6.0, "centre_eV": -13.76, "lower_mark_eV": -13.9, "upper_mark_eV": -13.6}, "Pd 4d": {"electrons_per_atom": 9.6, "centre_eV": -2.72, "lower_mark_eV": -4.1, "upper_mark_eV": -1.5}, "Zn 3d": {"electrons_per_atom": 10.0, "centre_eV": -7.12, "lower_mark_eV": -7.2, "upper_mark_eV": -6.8}}, "states_at_the_fermi_level_per_eV_per_atom": 0.39, "mean_states_per_eV_per_atom_in_ranges_from_the_fermi_level": {"−1.5 to 0 eV": 0.48, "−0.3 to 0 eV": 0.32, "0 to 0.3 eV": 0.4, "0 to 1.5 eV": 0.48}, "shares_at_the_fermi_level_percent": {"Ba 5d": 31, "Pd 4d": 18, "Zn 3d": 1, "the rest": 50}, "states_at_the_fermi_level_per_eV_per_atom_of_its_element": {"Ba 5d": 0.48, "Pd 4d": 0.14, "Zn 3d": 0.011}}, "structure": {"origin_choice": 2, "cell": {"a": 4.379, "b": 7.118, "c": 6.023}, "sites": [["Ba", "2a", 0.25, 0.25, 0.136], ["Pd", "4e", 0.25, 0.0563, 0.6226], ["Zn", "2b", 0.25, 0.75, 0.3817]], "relaxed_in": "r²SCAN", "starting_structure": "a calculated one from the Alexandria database"}, "ground_state": {"method": "r²SCAN", "program": "our DFT code", "energy_above_hull_meV_per_atom": 43, "magnetic_order": "none"}, "notes_on_the_results": {"notes": ["Within 1.5 eV of the Fermi level the density of states, per eV and atom and averaged over about 0.1 eV, is highest (1.15) at the lower end of that range. Within 1.5 eV of the Fermi level it is lowest (0.29) at −0.25 eV.", "The rest of the states lies in shells that aren't named, such as most elements' outer s, or in no orbital, as between the atoms. At the Fermi level it is so large that the named shells are a poor description. Most metals' empty p shells aren't projected on, so their neighbours' counts and shares take in part of that weight."]}, "run_times": {"this_property": ["Our DFT code, r²SCAN single point with density of states, 2 runs (8 atoms, 240 k-points, 1,485-point k-mesh for the density of states): 12 to 17 s each on 16 vCPUs (AMD EPYC).", "Of these, the runs added for the analysis of the shells (methods run: r²SCAN) used 3.2 vCPU-minutes.", "Of these, the runs added for the analysis of the Fermi level (methods run: r²SCAN) used 4.5 vCPU-minutes.", "A calculation may also rest on runs that weren't added for it."]}}